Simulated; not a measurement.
{"formula": "SrIrVO6", "space_group": "C2", "property": "Mössbauer parameters", "of": {"nucleus": "193Ir"}, "method": {"name": "r²SCAN", "program": "dft", "known_error": "These runs use the DFT code's usual PAW data, as the ground state did."}, "notes": ["The hyperfine field rests on the calculated magnetic order, leaves out its orbital and dipolar parts, which can be as large, and isn't given as a value. It has hardly been tested at this nucleus, and may be several times off.", "Spin–orbit coupling is left out, which can move the gradients at and beside Ir. In our tests it moved some heavy elements' by next to nothing, and Bi's in Bi₂Se₃ by over half.", "The gradients are those of the magnetic state, whose order, uneven filling of the orbitals or slight distortion can give a site a gradient or an asymmetry that the structure's symmetry forbids.", "The gradient at Ir depends on how its open d shell is filled, which spin–orbit coupling, left out here, can change. In our tests on four salts of Fe with nearly degenerate d orbitals, the splittings were mostly 1.6 to 3 times too large.", "The remaining notes are on the crystal's structure and ground state.", "The magnetic orders were compared without spin–orbit coupling, which is strong on Ir, and can change which is lowest.", "r²SCAN can choose the wrong magnetic order, or give one to a crystal that really has none."], "caution": "The crystal's structure or ground state is in some doubt; see the notes after the results.", "values": {"sites": {"Ir": {"isomer_shift_mm_per_s": -0.03, "quadrupole_splitting_mm_per_s": 1.07, "Vzz_1e21_V_per_m2": 6.54, "asymmetry": 0.6, "Vzz_axis": "at 50° to its shortest bond (to O)", "contact_hyperfine_field_T": null}}}, "structure": {"cell": {"a": 11.584, "b": 8.758, "c": 5.18, "beta": 114.58}, "sites": [["Sr", "2a", 0, 0, 0], ["Sr", "2b", 0, 0.4171, 0.5], ["Ir", "4c", 0.2466, 0.7893, 0.7307], ["V", "4c", 0.2274, 0.6322, 0.2111], ["O", "4c", 0.1475, 0.7795, 0.2961], ["O", "4c", 0.1479, 0.2468, 0.8754], ["O", "4c", 0.1501, 0.1616, 0.3927], ["O", "4c", 0.1503, 0.6294, 0.8235], ["O", "4c", 0.1521, 0.471, 0.2846], ["O", "4c", 0.1519, 0.9497, 0.7791]], "relaxed_in": "r²SCAN", "starting_structure": "a calculated one from the Alexandria database"}, "ground_state": {"method": "r²SCAN", "program": "dft", "energy_above_hull_meV_per_atom": 115, "magnetic_order": "antiferromagnetic"}, "notes_on_the_results": {"notes": ["The parameters are for atoms at rest. Velocities are for the γ ray of 73 keV. The splitting has the sign of eQVzz, for the ground level's tabulated quadrupole moment Q of +751 mb (Stone, IAEA, INDC(NDS)-0833, 2021).", "At Ir the calculation gives a contact hyperfine field of size 62.2 T.", "By Löwdin's projections in the DFT code, Ir's d orbitals hold 6.75 electrons, and dxy + dx²−y² − (dxz + dyz)/2 − dz² is +0.07, with z along the axis of Vzz. These counts move charge from anions to cations, so they compare only between sites with like neighbours, and to about 0.03 electron. A positive imbalance makes Vzz more positive, but uneven p orbitals, which aren't counted, often outweigh it.", "The isomer shift is against Ir metal, from the density at the nucleus by a straight line that is fitted to the measured shifts of 7 sites. So few sites make the known error itself unsure, and five of them are complex ions, which we calculated in salts of our own choice.", "The remaining notes are on the crystal's structure and ground state.", "The crystal's relaxation began in space group P312 with 9 atoms in the primitive cell, and didn't keep that symmetry.", "The pattern of the opposed spins is in doubt, since the order that was lowest in rougher runs seems to lack a change of structure by which the ground state gained.", "Against the structure on which the magnetic orders were first compared, the lowest one's relaxation strains the crystal by up to 2.0% and shifts atoms by up to 0.38 Å.", "Without a U, the gap in r²SCAN of a compound with moments on an open d shell can be several times too narrow.", "We don't give the band gap with spin–orbit coupling, which is in doubt."]}, "run_times": {"this_property": ["r²SCAN single point with electric field gradients (36 atoms, 128 k-points, spin-polarised): 2.4 min on 16 vCPUs (Intel Xeon).", "r²SCAN single point (36 atoms, 128 k-points, spin-polarised): 3.0 min on 16 vCPUs (AMD EPYC).", "Together these used 86 vCPU-minutes."]}}